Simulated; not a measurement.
{"formula": "CdGe(PO4)2", "space_group": "C2/m", "property": "spin–orbit splittings at the band edges", "method": {"name": "r²SCAN with spin–orbit coupling", "program": "dft", "known_error": "In our tests on 11 semiconductors with no atom heavier than tellurium, r²SCAN's split-off energies were typically 5% under the measured ones (in Carrier and Wei, arXiv:cond-mat/0403409), while its gaps are usually too narrow, and its spin splittings have had only one test against measurement (Sakano et al., arXiv:1205.3005)."}, "notes": ["The bands, and so the gap, were made self-consistent with spin–orbit coupling, with no atom moved.", "The crystal has an inversion, which with time reversal keeps every level twofold, so no band's spins are split.", "Coordinates of k are in the reciprocal axes of the conventional cell.", "The remaining notes are on the crystal's structure and ground state.", "The gap in r²SCAN is typically 20 to 30% too narrow, by our tests."], "structure": {"cell": {"a": 7.776, "b": 5.146, "c": 6.833, "beta": 90.39}, "sites": [["Cd", "2a", 0, 0, 0], ["Ge", "2c", 0, 0, 0.5], ["P", "4i", 0.3528, 0, 0.28], ["O", "4i", 0.2309, 0, 0.4544], ["O", "4i", 0.2734, 0, 0.0797], ["O", "8j", 0.03, 0.2535, 0.7008]], "relaxed_in": "r²SCAN", "starting_structure": "a calculated one, made by putting other elements into a structure from the Materials Project or the Crystallography Open Database and relaxing it with the learned potential PET-OMat"}, "values": {"r²SCAN_gap_without_the_coupling_eV": 3.67, "r²SCAN_gap_with_the_coupling_eV": 3.67, "valence_top_at": "zone-boundary point k = (1, 0, 0)", "conduction_bottom_at": "Γ", "valence_spin_splitting_meV": 0, "valence_spin_splitting_coefficient_α_eV_Å": 0, "conduction_spin_splitting_meV": 0, "conduction_spin_splitting_coefficient_α_eV_Å": 0}, "ground_state": {"method": "r²SCAN", "program": "dft", "energy_above_hull_meV_per_atom": 8, "magnetic_order": "none"}, "notes_on_the_results": {"notes": ["Without the coupling, neither edge is a threefold level that lies clear of the other bands, so no split-off energy is given."]}, "run_times": {"this_property": ["r²SCAN+SOC single point with band energies (12 atoms, 60 k-points, with a search for the band edges over many further k-points): 9 s on 16 vCPUs (AMD EPYC)."]}}